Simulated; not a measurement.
{"formula": "Sr2ZnSi2O7", "space_group": "P-42_1m", "property": "elastic stiffness", "method": {"name": "r²SCAN, from the stresses under strains of about 1% with the atoms relaxed, at 0 K", "program": "dft", "known_error": "In our tests of r²SCAN on semiconductors and insulators without moments, the bulk modulus was typically 6% from the measured one (167 crystals), and the shear modulus 4%, mostly too high (57)."}, "notes": ["The constants are the independent ones, in Voigt's notation, with x along a and y in the plane of a and b.", "The first three moduli are a polycrystal's, as Hill's means of Reuss's and Voigt's bounds, and they give the sound speeds and the Debye temperature. The hydrostatic bulk modulus is a single crystal's, in the limit of zero pressure. The minimum conductivity is Cahill's estimate of what vibrations alone would carry in the same solid fully disordered, at high temperature, and isn't the crystal's.", "An elastically stable crystal can still have unstable vibrations.", "The remaining notes are on the crystal's structure and ground state.", "The gap in r²SCAN is typically 20 to 30% too narrow, by our tests."], "values": {"bulk_modulus_GPa": 97.8, "shear_modulus_GPa": 47.2, "young_modulus_GPa": 122, "poisson_ratio": 0.29, "elastically_stable": true, "elastic_constants_GPa": {"C11": 164, "C12": 78.6, "C13": 61.1, "C33": 153, "C44": 43.4, "C66": 57.4}, "density_g_per_cm3": 4.1, "hydrostatic_bulk_modulus_GPa": 97.6, "bulk_modulus_bounds_GPa": [97.6, 98.1], "shear_modulus_bounds_GPa": [46.9, 47.6], "universal_anisotropy_index": 0.08, "bulk_over_shear_modulus": 2.07, "young_moduli_along_x_y_z_GPa": [119, 119, 123], "linear_compressibilities_along_x_y_z_per_TPa": [3.1, 3.1, 4.05], "longitudinal_sound_speed_km_per_s": 6.26, "transverse_sound_speed_km_per_s": 3.39, "mean_sound_speed_km_per_s": 3.79, "debye_temperature_K": 470, "minimum_lattice_thermal_conductivity_W_per_m_K": 1.3}, "structure": {"cell": {"a": 8.002, "c": 5.169}, "sites": [["Sr", "4e", 0.1655, 0.6655, 0.4931], ["Zn", "2a", 0, 0, 0], ["Si", "4e", 0.3613, 0.8613, 0.0529], ["O", "2c", 0, 0.5, 0.8393], ["O", "4e", 0.3603, 0.8603, 0.7432], ["O", "8f", 0.0799, 0.1903, 0.8012]], "relaxed_in": "r²SCAN", "starting_structure": "a calculated one from the Materials Project"}, "ground_state": {"method": "r²SCAN", "program": "dft", "energy_above_hull_meV_per_atom": 0, "magnetic_order": "none"}, "run_times": {"this_property": ["r²SCAN relaxation in a fixed cell for the elastic constants, 4 runs (24 atoms, 54 k-points): from 34 s to 78 s (both of those: 5 steps) on 4 vCPUs, summing to 3.7 min.", "r²SCAN relaxation in a fixed cell for the elastic constants (24 atoms, 54 k-points, 5 steps): 39 s on 16 vCPUs (Intel Xeon).", "Together these used 25 vCPU-minutes."]}}